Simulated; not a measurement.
{"formula": "Cu2ZnO4", "space_group": "I4_1/amd", "property": "lattice thermal conductivity", "of": {"temperature_K": 300}, "method": {"name": "the phonons' Boltzmann equation with three-phonon, four-phonon and isotope scattering, and wave-like tunnelling between branches, on forces from r²SCAN", "program": "The DFT code, phono3py 4.13 and FourPhonon 1.3, with our own scripts for the force constants", "known_error": "In our test of r²SCAN near 300 K on 44 crystals that are bonded in three dimensions, it lay typically 13% above single crystals' measured values and 50% above polycrystals', and one in ten was off by a factor of 2."}, "notes": ["The crystal is taken as perfectly ordered, and any mixing of its elements on one kind of site, as in a solid solution, would usually lower the conductivity, and greatly if their masses differ widely.", "The conductivity is a mean over directions, for the perfect lattice as it is at 0 K, whether or not that survives to this temperature.", "The force constants were fitted to the forces in 72 randomly displaced supercells, with Born charges found by perturbation theory with r²SCAN.", "The strongest bonds set the cubic forces' share, which says little of a loosely held atom.", "The carriers' medians are weighted by the heat that each mode carries, and that of the free path needn't be the product of the other two. These medians follow whichever modes still carry the heat, so more scattering can raise them.", "The carriers' speed along a direction is only its part that way, and the figures that name no direction are of the mean.", "Branches are counted from the lowest at each wavevector.", "The phonons' mesh has 490 wavevectors, and a listed mode's share of the heat is that of all its equivalent wavevectors together. The modes nearest Γ also stand for the longer waves that the mesh misses, so their shares, and those of the lowest frequencies, depend on the mesh.", "Tunnelling between branches is in the conductivity, and is left out of the shares of the heat and of the medians.", "The grains' walls are taken to scatter every phonon. The values by axis within one grain have the bulk crystal's tunnelling.", "Wavevectors q are in the reciprocal axes of the conventional cell.", "The remaining notes are on the crystal's structure and ground state.", "The gap of an oxide of Zn, Cd, In or tetravalent Sn in r²SCAN is often half the real one."], "values": {"conductivity_W_per_m_K": 24, "conductivity_by_axis_W_per_m_K": {"a": 32, "b": 32, "c": 6.9}, "isotopically_pure_conductivity_W_per_m_K": 25, "conductivity_in_100_nm_grains_W_per_m_K": 15, "conductivity_by_axis_within_one_100_nm_grain_W_per_m_K": {"a": 21, "b": 21, "c": 3.2}, "frequency_below_which_heat_is_carried_in_100_nm_grains_cm-1": {"50%": 107, "90%": 254}, "percent_of_heat_by_the_lowest_three_branches_in_100_nm_grains": 38, "lattice_thermal_diffusivity_mm2_per_s": 8.4, "isochoric_heat_capacity_MJ_per_m3_K": 2.85, "heat_carriers": {"median_free_path_nm": 50, "median_speed_km_per_s": 3.5, "median_lifetime_ps": 15, "percent_of_heat_capacity_that_carries_half_the_heat": 3.1}, "heat_carriers_along_the_best_direction": {"median_speed_km_per_s": 3.0, "median_lifetime_ps": 14, "percent_of_heat_capacity_that_carries_half_the_heat": 1.9}, "heat_carriers_along_the_worst_direction": {"median_speed_km_per_s": 1.8, "median_lifetime_ps": 50, "percent_of_heat_capacity_that_carries_half_the_heat": 0.25}, "frequency_below_which_heat_is_carried_cm-1": {"50%": 95, "90%": 237}, "percent_of_heat_by_frequency_cm-1": {"0 to 50": 15, "50 to 100": 39, "100 to 150": 16, "150 to 200": 10, "200 to 250": 13, "250 to 300": 3, "over 300": 4}, "percent_of_heat_by_branch": {"1": 14, "2": 23, "3": 14, "4": 8, "5": 7, "6": 2, "7 to 42": 31}, "modes_that_carry_the_most_heat": [{"branch": 3, "at": "q = (1/7, 0, 1/5)", "equivalent_wavevectors": 8, "frequency_cm-1": 62, "speed_km_per_s": 5.4, "lifetime_ps": 33, "percent_of_heat": 3.0}, {"branch": 3, "at": "q = (1/7, 0, 0)", "equivalent_wavevectors": 4, "frequency_cm-1": 58, "speed_km_per_s": 5.7, "lifetime_ps": 44, "percent_of_heat": 2.9}, {"branch": 2, "at": "q = (2/7, 1/7, 1/5)", "equivalent_wavevectors": 16, "frequency_cm-1": 68, "speed_km_per_s": 4.0, "lifetime_ps": 31, "percent_of_heat": 2.2}, {"branch": 2, "at": "q = (1/7, 1/7, 1/5)", "equivalent_wavevectors": 8, "frequency_cm-1": 52, "speed_km_per_s": 3.4, "lifetime_ps": 58, "percent_of_heat": 1.9}, {"branch": 2, "at": "q = (1/7, 0, 0)", "equivalent_wavevectors": 4, "frequency_cm-1": 22, "speed_km_per_s": 2.5, "lifetime_ps": 140, "percent_of_heat": 1.7}, {"branch": 2, "at": "q = (2/7, 1/7, 2/5)", "equivalent_wavevectors": 16, "frequency_cm-1": 72, "speed_km_per_s": 3.5, "lifetime_ps": 29, "percent_of_heat": 1.6}, {"branch": 2, "at": "q = (3/7, 1/7, 1/5)", "equivalent_wavevectors": 16, "frequency_cm-1": 88, "speed_km_per_s": 4.2, "lifetime_ps": 19, "percent_of_heat": 1.4}, {"branch": 3, "at": "q = (1/7, 1/7, 1/5)", "equivalent_wavevectors": 8, "frequency_cm-1": 73, "speed_km_per_s": 4.7, "lifetime_ps": 23, "percent_of_heat": 1.4}], "heat_capacity_weighted_anharmonic_linewidth_percent_of_frequency": 1.2, "cubic_forces_at_classical_thermal_displacements_percent_of_harmonic": 17, "four_phonon_percent_of_heat_carrying_phonons_scattering": 7, "tunnelling_percent_of_conductivity": 2}, "structure": {"origin_choice": 2, "cell": {"a": 5.405, "c": 10.469}, "sites": [["Cu", "8c", 0, 0, 0], ["Zn", "4b", 0, 0.25, 0.375], ["O", "16h", 0, 0.0223, 0.7486]], "relaxed_in": "r²SCAN", "starting_structure": "a calculated one from the Materials Project"}, "ground_state": {"method": "r²SCAN", "program": "dft", "energy_above_hull_meV_per_atom": 36, "magnetic_order": "none"}, "notes_on_the_results": {"notes": ["The conductivity would be 7% higher without four-phonon scattering, and 1% lower in the relaxation-time approximation.", "Our own correction for the longest sound waves, which phono3py's mesh samples poorly, gives 8% of the conductivity.", "Tunnelling isn't calculated again for the mean values without four-phonon scattering, with one isotope of each element and in grains, but is held at 0.57 W/(m K).", "By the fitted force constants, the lowest optical mode at Γ is 89 cm⁻¹, moving the atoms mostly perpendicular to c, with 55% of its kinetic energy on Cu, 24% on O and 21% on Zn; and the lowest mode of the waves that double the cell, at q = (1/2, 0, 1/2), is 60 cm⁻¹, moving the atoms mostly perpendicular to c, with 67% of its kinetic energy on Cu and 32% on O.", "A separate calculation of its harmonic spectrum, by frozen waves, found no imaginary mode at its own wavevectors.", "The remaining notes are on the crystal's structure and ground state.", "The crystal lies 36 meV per atom above another structure of this formula, one from the Materials Project in space group Fd-3m."]}, "run_times": {"this_property": ["Drawing of randomly displaced supercells: 1 s on 4 vCPUs (AMD EPYC).", "r²SCAN single point, 29 runs: from 14 s (42 atoms, 12 k-points) to 3.0 min (70 atoms, 24 k-points) on 4 vCPUs, summing to 22 min.", "r²SCAN single point, 47 runs: from 8 s (42 atoms, 18 k-points) to 56 s (70 atoms, 12 k-points) on 16 vCPUs, summing to 12 min.", "r²SCAN DFPT permittivity and Born charges with their ground state (14 atoms, 147 k-points, further k-points of its own for the field's response): 36 s on 4 vCPUs (AMD EPYC 9R45).", "phono3py and FourPhonon, phonon Boltzmann transport with three-phonon scattering and randomly sampled four-phonon processes, after a fit of force constants to given forces (14 atoms, 490 three-phonon q-points): 3.2 min on 16 vCPUs (Intel Xeon).", "Together these used 5.6 vCPU-hours."]}}